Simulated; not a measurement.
{"formula": "K2Ni(NO3)4", "space_group": "Cc", "property": "effective masses", "method": {"name": "r²SCAN+U without spin–orbit coupling or phonons, as the bare bands' conductivity masses, averaged over each edge's carriers at 300 K", "program": "The DFT code and BoltzTraP2 26.3.1"}, "notes": ["A carrier's mass is the harmonic mean over directions.", "The distance to the next band is the least at one k-point, among the states within 0.1 eV of the edge.", "A density-of-states mass is that of one band with both spins which would hold as many carriers.", "The moments are held in their order, which a real crystal may have lost at 300 K. Another order, even of nearly the same energy, can halve or double a heavy mass.", "Values are capped at 50 mₑ. A heavier mass is only rough, and the interpolation's noise can make it far too light.", "These masses can depend strongly on the U, and with the same U two codes differed by a quarter in one of our tests. Real carriers in such a crystal may hop as small polarons, which are left out.", "Coordinates of k are in the reciprocal axes of the conventional cell.", "The remaining notes are on the crystal's structure and ground state.", "In our tests on oxides of divalent Mn or Ni, the gap in r²SCAN with a U was mostly too narrow, by up to 1.8 eV.", "r²SCAN+U can choose the wrong magnetic order, or give one to a crystal that really has none."], "caution": "Some of these results are doubtful; see the notes after them.", "structure": {"cell": {"a": 16.843, "b": 7.002, "c": 9.069, "beta": 98.23}, "sites": [["K", "4a", 0, 0.1256, 0], ["K", "4a", 0.1999, 0.3406, 0.4375], ["Ni", "4a", 0.3219, 0.1528, 0.8272], ["N", "4a", 0.0017, 0.4264, 0.3635], ["N", "4a", 0.1469, 0.1637, 0.7524], ["N", "4a", 0.2766, 0.1703, 0.1261], ["N", "4a", 0.3793, 0.4476, 0.7341], ["O", "4a", 0.0136, 0.2681, 0.3094], ["O", "4a", 0.058, 0.4609, 0.902], ["O", "4a", 0.0952, 0.1681, 0.6408], ["O", "4a", 0.1391, 0.0705, 0.8649], ["O", "4a", 0.2113, 0.2623, 0.748], ["O", "4a", 0.2474, 0.3268, 0.0925], ["O", "4a", 0.2782, 0.1095, 0.2586], ["O", "4a", 0.3056, 0.0639, 0.0354], ["O", "4a", 0.3583, 0.3097, 0.6466], ["O", "4a", 0.3616, 0.4303, 0.8656], ["O", "4a", 0.4161, 0.4143, 0.198], ["O", "4a", 0.4315, 0.0204, 0.8826]], "relaxed_in": "r²SCAN+U (U = 2.4 eV on Ni)", "starting_structure": "a calculated one from the Materials Project"}, "values": {"electron_mass_mₑ": 11, "electron_masses_by_direction_mₑ": {"along b": 4.9, "at 7° from the normal to the ab plane": 26, "at 7° from a": 30}, "electron_density_of_states_mass_mₑ": 8.2, "effective_density_of_conduction_states_at_300_K_per_cm3": 5.9e+20, "conduction_bottom_at": "zone-boundary point k = (1, 0, 0)", "distance_to_the_next_conduction_band_of_its_spin_eV": 0.0, "distance_to_the_conduction_bottom_of_the_other_spin_eV": 0.01, "hole_mass_mₑ": "over 50", "hole_masses_by_direction_mₑ": {"along b": "over 50", "at 10° from a": "over 50", "at 10° from the normal to the ab plane": "over 50"}, "hole_density_of_states_mass_mₑ": 16, "effective_density_of_valence_states_at_300_K_per_cm3": 1.6e+21, "valence_top_at": "near k = (1, 0.4, 0)", "distance_to_the_next_valence_band_of_its_spin_eV": 0.0, "distance_to_the_valence_top_of_the_other_spin_eV": 0.18}, "ground_state": {"method": "r²SCAN+U", "program": "dft", "energy_above_hull_meV_per_atom": 0, "magnetic_order": "ferromagnetic", "kind_of_order_is_decided_in_this_method": false}, "notes_on_the_results": {"notes": ["Holes, whose edge lies at a point near k = (1, 0.4, 0): 75 mₑ along b, 110 at 10° from a and 240 at 10° from the normal to the ab plane, with a harmonic mean of 110. Their density-of-states mass, that of one band with both spins which would hold as many carriers as all their valleys do, is 16.1 mₑ. At the edge's own wavevector, the next band of its spin lies 0.03 eV lower. Among the states within 0.1 eV of the edge, that vertical distance falls to zero. The other spin's edge lies about 0.18 eV lower.", "HSE06 puts the valence top at zone-boundary point k = (0.5, 0.5, 0), so the holes' masses may differ from these.", "The remaining notes are on the crystal's structure and ground state.", "The magnetic order is undecided, since the lowest states are too close to rank with confidence."], "on_the_method": {"known_error": "We have no test on magnets or on bands as narrow as its electrons' and holes', whose masses depend strongly on the functional and the U, and whose real carriers often hop as small polarons."}}, "run_times": {"this_property": ["r²SCAN+U single point with band energies, 4 runs (38 atoms, 100 k-points, spin-polarised): from 89 s (bands at 31 k-points) to 5.8 min (bands at 320 k-points) on 16 vCPUs (AMD EPYC), summing to 16 min.", "BoltzTraP2, band interpolation and Boltzmann transport (38 atoms, 21 bands, 171 irreducible k-points): 5 s on 4 vCPUs (AMD EPYC).", "Together these used 4.2 vCPU-hours."]}}